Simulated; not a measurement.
{"formula": "AcRhSiN", "space_group": "P4/nmm", "property": "optical response and colour of a metal", "method": {"name": "r²SCAN", "program": "dft", "known_error": "In our tests on 21 metals, its reflectance near 633 nm missed the measured one by 4 percentage points in the median, but by 19 to 28 in copper, TiN and AuAl₂, and in an earlier test by 38 in VN."}, "notes": ["The spectrum is that of independent particles, without local fields or spin–orbit coupling. The free electrons' damping isn't calculated, but taken as 0.1 eV. The transitions between bands are smeared by 0.1 eV, and their lifetimes, which would smooth peaks and dips, are left out.", "A reflectance is a flat surface's at normal incidence, and the colour is that of its mirror reflection in daylight. They and ε are means over polarisations. The film is free-standing and has that mean ε, and the sunlight is AM1.5G. The sphere is far smaller than the wavelength, and a value for a range is a mean over photon energy. The dip is the lowest clear local minimum from 390 to 750 nm, and its place is only rough.", "The lowest plasmon is taken as the first energy at which ε₁ rises through zero with an ε₂ under 2, or under 5 if that zero is sharp. The strongest peak of energy loss can lie far higher. Over 8 eV ε₁ often grazes zero, so the plasmon can be many eV wide, and another zero could have counted. Its energy hasn't been tested against measurement."], "structure": {"origin_choice": 2, "cell": {"a": 4.064, "c": 8.417}, "sites": [["Ac", "2c", 0.25, 0.25, 0.3353], ["Rh", "2a", 0.75, 0.25, 0], ["Si", "2c", 0.25, 0.25, 0.8531], ["N", "2c", 0.25, 0.25, 0.6433]], "relaxed_in": "r²SCAN", "starting_structure": "a calculated one from the Alexandria database"}, "values": {"unscreened_plasma_energy_of_free_electrons_eV": 3.86, "least_unscreened_plasma_energy_over_polarisations_eV": 3.72, "polarisation_of_plasmon_and_onset": "along c", "lowest_plasmon_eV": 15.05, "interband_onset_eV": null, "reflectance_percent": {"450 nm": 30, "550 nm": 27, "633 nm": 23, "650 nm": 23}, "permittivity_at_633_nm": {"ε1": 4.1, "ε2": 4.2}, "dip_in_reflectance": {"wavelength_nm": 650, "reflectance_percent": 23}, "interband_ε2": {"0.5 eV": 8.4, "0.75 eV": 13, "1 eV": 12, "1.25 eV": 7.2, "1.5 eV": 6.8, "2 eV": 4.0, "3 eV": 8.1, "5 eV": 6.5}, "colour_CIELAB": {"L*": 59, "a*": -3, "b*": -5, "C*": 5}, "sunlight_absorbed_by_an_opaque_piece_percent": 61, "daylight_through_a_10_nm_film_percent": 59, "width_of_hyperbolic_range_eV": 0.0, "absorption_of_a_small_sphere_in_water_um2_per_um3": {"400 to 700 nm": 13, "700 to 1350 nm": 14}, "mean_interband_ε2_from_800_to_2500_nm": 10}, "ground_state": {"method": "r²SCAN", "program": "dft", "energy_above_hull_meV_per_atom": 0, "magnetic_order": "none"}, "notes_on_the_results": {"notes": ["The free electrons' plasma energy is 3.86 eV (3.7 across c and 4.1 along c). The plasmon is given for light polarised along c, where the crystal conducts best. That polarisation's ε₁ first rises through zero at 1.47 eV, but with an ε₂ of 3.5 that is too damped to count as a plasmon. With such a loss a zero counts only if its width is under a fifth of its energy, and this one's width is 0.39 eV. The lowest zero that is sharp, or has little loss, is the plasmon at 15.05 eV.", "Up to 8 eV, the mean ε₂ of the transitions between bands has local peaks of 15 at 0.9 eV and 8.3 at 3.2 eV. For light polarised along c, the ε₂ of the transitions between bands is already over 1 at 0.3 eV, the lowest energy that is looked at, so no onset is given. A clear window, in which it stays under 1 just above the plasmon, is looked for only where the plasmon lies under 5 eV.", "At 633 nm, depending on the polarisation, it reflects 25% across c and 21% along c, a contrast of 4 points.", "Between 0.5 and 5 eV, a small sphere of it in water absorbs with its most prominent peak at 1.37 eV, where its cross-section for each volume is 19 μm² per μm³ and ε is −1.9 + 4.1i for the polarisation that absorbs most. By 5 eV that cross-section has risen further, to 36. The sphere's plasmon needs ε₁ near −3.5 and a small ε₂.", "From 1.25 eV to 1.45 eV, ε₁ is negative for one polarisation and positive for another, and that is the widest of several such stretches. But to count as hyperbolic it has to be larger in size than ε₂ in both, and no such range is 0.05 eV wide. Within that stretch it comes nearest at 1.32 eV, where ε is 0.60 + 10i across c and −3.0 + 4.6i along c."]}, "run_times": {"this_property": ["r²SCAN single point with independent-particle optics (8 atoms, 432 k-points, 76 empty bands, k·p interpolation between the k-points): 28 min on 4 vCPUs (Intel Xeon)."]}}